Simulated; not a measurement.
{"step": "Rh(CH3C(O)CHC(CH2)O)(acac)2* → Rh(acac)2* + CH3C(O)CHC(CH2)O*", "abbreviations": {"acac": "acetylacetonate, C5H7O2"}, "face": "Rh(111)", "about": "Part of a network of reactions for the thermal atomic layer deposition of Rh on itself. The slab was cut from the crystal at rev-vdW-DF2's lattice (a = 3.811 Å), and is 6.6 Å thick, with its lowest 50% of atoms held. In rev-vdW-DF2's tests of this slab with Cl, CO and an adatom, a finer k-mesh than the energies' moved an energy of adsorption by up to 0.01 eV (0.6%), a wider cell (where the site was the same) by 0.04 eV (2.1%), and more held layers by 0.06 eV (3.0%), where the percentages are of those energies' mean size. The clean slab has no moment in rev-vdW-DF2, but r²SCAN+rVV10 has a magnetic state that is 3 meV an atom lower, which isn't used.", "method": "Plane-wave PAW DFT in our DFT code. rev-vdW-DF2 made the structures and vibrations, from starts that learned potentials proposed, and r²SCAN+rVV10, optB88-vdW and RPBE are single points on those structures. optB88-vdW is close kin to rev-vdW-DF2, so their agreement shows little, and RPBE has no dispersion, so it binds large fragments too weakly. A star marks what is adsorbed. Each fragment is alone in its cell on a clean face, where a film that grows is crowded and rough. Energies are electronic, with no zero-point energy unless they say so. The slab is Rh100, with its lowest 50 atoms held, in a cell of 1.57 nm² by 25 Å, with a dipole correction. Its k-mesh is 2×2 shifted for structures and 3×3 for energies, which are extrapolated from a Gaussian smearing of 0.2 eV. Each energy had a search for lower electronic states. rev-vdW-DF2's also tested for a magnet, and the other methods have spin only where it found one. Wavenumbers are with the slab held still, so by the reduced mass the stretch of a bond to one of its atoms is too low, by up to about half where that atom is much the lighter. Reactants and products are each at their lowest found, and apart, from runs that aren't among those timed here. Atoms count as bonded within 1.22 times the sum of their covalent radii plus 0.1 Å, and hollows of different stacking aren't told apart.", "search": "The learned potential PET-MAD began 32 scans, and refined the lowest, which it also tried at 24 other places. Another learned potential climbed from 32 copies of the lowest tops. DFT tried 2 of the lowest paths, and a lower one may exist. Moves between sites and conformers are taken to be faster than the step. One calculator jumped between all these structures, which is the likely cause of any warning on its trajectory's energy.", "known_errors": ["Against 15 barriers of small molecules on Ru, Rh, Ir and NiAl, derived from measurements (three are those of functionals that match molecular beams, one of them RPBE), the mean absolute error was 0.41 eV (46% of the mean size) in rev-vdW-DF2, 0.50 (55%) in r²SCAN+rVV10, 0.35 (39%) in optB88-vdW and 0.16 (18%) in RPBE. On average rev-vdW-DF2 put the 7 from the gas 0.56 eV (77%) too low, the 5 splittings on the surface 0.29 eV (31%) too low and the 3 recombinations 0.28 eV (22%) too high. In rev-vdW-DF2, 29 differences between them of over 0.2 eV (0.87 on average) were 58% off, and 86% had the right sign. So rev-vdW-DF2 missed our pass mark (0.2 eV and 25%, with differences under 50% off and 85% right in sign). RPBE met it. Trends between faces are barely tested. No measured case had a halogen, a precursor or a large ligand, or was on Mo or a silicide.", "In all 26 whole reactions that were checked against tabulated enthalpies (of metal halides, carbonyls and RuO₄), all four methods put the way from the gaseous precursor to the film too far uphill, by a mean 1.6 to 1.9 eV a molecule (47% to 57% of the mean size). Their spread doesn't show this error, and how it's shared among the steps is unknown.", "A random 162 steps were searched again on PET-MAD alone, about three times as hard and from another seed. In rev-vdW-DF2 its top was over 0.1 eV lower (about 14% of a typical barrier) in 24, and that much higher in 11. Only 10 of the lower ones were converged saddles that lead to the products, and those were at most 0.5 eV lower.", "As a test of the program alone, VASP made r²SCAN+rVV10 single points on the same structures for 1099 steps of smaller fragments without spin. Its barriers differed from our DFT code's by a mean 0.004 eV (0.6% of their mean size), and by at most 0.03."], "outcome": "The top is a saddle that was converged on DFT's forces, with a negative curvature along its mode. DFT relaxations from its two sides gave the structures before and after it. Those could stop at 0.05 eV/Å, so either may be a shelf and no true minimum.", "top_above_the_reactants_eV": {"rev-vdW-DF2": 0.96, "r²SCAN+rVV10": 1.09, "optB88-vdW": 0.92, "RPBE": 0.56, "range": "0.53 eV, 60% of their mean size (0.17 eV without RPBE)"}, "reaction_energy_eV": {"rev-vdW-DF2": -0.39, "r²SCAN+rVV10": -0.4, "optB88-vdW": -0.33, "RPBE": -0.82, "range": "0.49 eV, 101% of their mean size (0.07 eV without RPBE)", "signs": "agree"}, "rates": {"about": "By transition-state theory, at kT/h over the highest in free energy of the top and the two sides, with no tunnelling, diffusion or count of equivalent paths. Where two fragments meet, a constant is per site, and is to be multiplied by both coverages. The adsorbate's atoms vibrate harmonically on a rigid slab, with imaginary modes and those under 50 cm⁻¹ raised to that, which understates the entropy of what is loosely bound.", "°C": [200, 300, 400], "forward": {"rev-vdW-DF2_zero_point_change_to_the_top_eV": -0.06, "rev-vdW-DF2_prefactor_over_the_top_at_300_°C_per_s": "1.4e+14", "log10_rate_constant_per_s": {"rev-vdW-DF2": [4.5, 6.2, 7.5], "r²SCAN+rVV10": [3.1, 5.1, 6.5], "optB88-vdW": [5.0, 6.6, 7.8], "RPBE": [8.7, 9.8, 10.5], "range": [5.6, 4.7, 4.0], "range_without_RPBE": [1.9, 1.5, 1.3]}}, "backward": {"rev-vdW-DF2_zero_point_change_to_the_top_eV": -0.05, "rev-vdW-DF2_prefactor_over_the_top_at_300_°C_per_s": "2.6e+13", "log10_rate_constant_per_s": {"rev-vdW-DF2": [-0.5, 1.9, 3.7], "r²SCAN+rVV10": [-2.1, 0.7, 2.6], "optB88-vdW": [0.6, 2.9, 4.5], "RPBE": [-0.9, 1.7, 3.5], "range": [2.7, 2.2, 1.9], "range_without_RPBE": [2.7, 2.2, 1.9]}}}, "in_rev-vdW-DF2": {"apart": {"Rh(CH3C(O)CHC(CH2)O)(acac)2*": "Rh to 1 Rh; C to 1 Rh (×8); O to 1 Rh (×5)", "Rh(acac)2*": "Rh to 2 Rh; C to 1 Rh (×5); O to 1 Rh (×3)", "CH3C(O)CHC(CH2)O*": "C to 1 Rh (×3); O to 1 Rh (×2)"}, "along_the_path": {"before": {"eV_against_the_top_on_the_structures_mesh": -0.15, "parting_Rh1–O14_Å": 2.13, "bonded": "Rh to 2 Rh; C to 1 Rh (×6); O to 1 Rh (×4)"}, "top": {"eV_against_the_top_on_the_structures_mesh": 0.0, "parting_Rh1–O14_Å": 2.72, "bonded": "Rh to 2 Rh; C to 1 Rh (×6); O to 1 Rh (×4)"}, "after": {"eV_against_the_top_on_the_structures_mesh": -0.14, "parting_Rh1–O14_Å": 3.35, "bonded": "Rh to 3 Rh; C to 1 Rh (×5); O to 1 Rh (×4)"}}, "at_the_top": {"bonds_to_the_slab_Å": {"Rh1–Rh(s)": [2.64, 2.7], "C2–Rh(s)": [2.13], "O6–Rh(s)": [2.07], "C7–Rh(s)": [2.16], "O14–Rh(s)": [2.12], "C19–Rh(s)": [2.25], "O20–Rh(s)": [2.09], "C21–Rh(s)": [2.16], "C33–Rh(s)": [2.27], "O34–Rh(s)": [2.05], "C35–Rh(s)": [2.17]}, "own_bonds_Å": {"C2–C5": 1.45, "C5–O6": 1.3, "C5–C7": 1.47, "C7–C9": 1.45, "C9–C10": 1.5, "C9–O14": 1.28, "C15–C19": 1.52, "Rh1–O20": 2.01, "C19–O20": 1.37, "C19–C21": 1.48, "C21–C23": 1.45, "C23–C24": 1.51, "Rh1–O28": 2.02, "C23–O28": 1.29, "C29–C33": 1.52, "C33–O34": 1.33, "C33–C35": 1.49, "C35–C37": 1.45, "C37–C38": 1.51, "Rh1–O42": 2.04, "C37–O42": 1.28}, "bader_charge_e": -1.23, "bader_charges_e": {"Rh1": 0.79, "C2": -0.11, "C5": 0.69, "O6": -1.05, "C7": -0.12, "C9": 0.79, "C10": -0.01, "O14": -1.09, "C15": 0.02, "C19": 0.47, "O20": -0.95, "C21": -0.1, "C23": 0.73, "C24": 0.01, "O28": -1.04, "C29": 0.01, "C33": 0.59, "O34": -0.99, "C35": -0.1, "C37": 0.74, "C38": 0.0, "O42": -1.08}, "work_function_eV": {"clean": 5.42, "with_it": 4.13}, "d_band_centre_of_the_bonded_atoms_when_clean_eV": -1.77, "largest_move_of_a_slab_atom_Å": 0.19, "wavenumbers_cm-1": "53i 53 65 69 79 89 95 101 111 120 124 126 129 143 145 150 161 170 181 190 206 208 220 231 247 255 260 265 270 274 294 304 319 365 367 396 399 401 410 417 452 464 483 490 504 523 561 567 585 609 612 632 653 713 812 819 835 842 851 887 891 893 908 911 950 960 965 972 976 982 985 990 991 994 1001 1071 1106 1145 1166 1167 1187 1199 1230 1302 1328 1333 1334 1335 1336 1343 1349 1369 1383 1384 1392 1395 1403 1407 1408 1410 1414 1417 1424 1426 1426 1436 2888 2892 2892 2921 2927 2944 2973 2984 2991 2993 2994 3001 3006 3016 3020 3028 3035 3042 3045 3066", "structure_Å": "Rh1 0.00 0.00 2.28; C2 4.01 4.92 2.21; H3 3.88 5.95 2.58; H4 4.89 4.40 2.60; C5 2.81 4.10 2.14; O6 2.94 2.80 2.07; C7 1.48 4.71 2.24; H8 1.47 5.72 2.66; C9 0.29 3.93 2.53; C10 -0.77 4.54 3.41; H11 -1.76 4.14 3.14; H12 -0.55 4.25 4.45; H13 -0.76 5.64 3.35; O14 0.12 2.72 2.17; C15 4.08 0.13 3.15; H16 5.00 -0.46 3.14; H17 4.30 1.19 2.96; H18 3.62 0.05 4.16; C19 3.09 -0.42 2.14; O20 1.96 0.35 2.01; C21 2.83 -1.88 2.21; H22 3.71 -2.46 2.51; C23 1.61 -2.44 2.74; C24 1.65 -3.85 3.27; H25 2.52 -4.40 2.89; H26 0.72 -4.38 3.00; H27 1.70 -3.80 4.37; O28 0.48 -1.85 2.92; C29 -5.35 2.78 3.09; H30 -6.32 2.26 3.08; H31 -4.94 2.73 4.12; H32 -5.50 3.83 2.82; C33 -4.35 2.12 2.15; O34 -3.22 2.80 1.97; C35 -4.26 0.64 2.21; H36 -5.20 0.15 2.51; C37 -3.08 -0.11 2.60; C38 -3.23 -1.55 3.03; H39 -2.45 -2.18 2.57; H40 -4.22 -1.96 2.79; H41 -3.06 -1.59 4.12; O42 -1.93 0.43 2.75; Rh(s) -1.31 0.12 -0.02; Rh(s) 1.44 0.17 -0.01; Rh(s) 4.14 4.86 0.09; Rh(s) 2.82 2.50 0.03; Rh(s) 1.39 4.86 0.08; Rh(s) 0.06 2.49 0.06; Rh(s) 4.08 0.06 0.17; Rh(s) 2.73 -2.26 0.09; Rh(s) -5.33 2.43 0.13; Rh(s) -2.64 2.50 0.03; Rh(s) -3.98 0.10 0.12"}}, "notes": ["Whatever has over nine atoms other than H is in a wider cell than the rest. Each energy is taken against its own cell's clean slab."], "run_times": ["a search for a fragment's poses with the learned potential PET-MAD (142 atoms): 648 s on 16 vCPUs (AMD EPYC).", "a search for a step's saddles with the learned potential PET-MAD (142 atoms): 3,280 s on 16 vCPUs (AMD EPYC).", "rev-vdW-DF2 search for a saddle and its ends in our DFT code, with the learned potential PET-MAD choosing the steps (142 atoms): 2,090 s on 16 vCPUs (AMD EPYC).", "rev-vdW-DF2 relaxation of a slab in our DFT code (100 atoms): 59 s on 16 vCPUs (AMD EPYC).", "rev-vdW-DF2 single point on a slab in our DFT code, with a search for lower electronic states, 3 runs (100 to 142 atoms): 37 to 1,463 s each on 16 vCPUs (AMD EPYC).", "r²SCAN+rVV10 single point on a slab in our DFT code, with a search for lower electronic states, 2 runs (100 to 142 atoms): 352 to 566 s each on 16 vCPUs (AMD EPYC).", "optB88-vdW single point on a slab in our DFT code, with a search for lower electronic states, 2 runs (100 to 142 atoms): 75 to 147 s each on 16 vCPUs (AMD EPYC).", "RPBE single point on a slab in our DFT code, with a search for lower electronic states, 2 runs (100 to 142 atoms): 57 to 92 s each on 16 vCPUs (AMD EPYC).", "searches for saddles and their ends with a learned potential, and not DFT (142 atoms): 38 s on one shared H100.", "rev-vdW-DF2 force constants of an adsorbate by finite differences in our DFT code, 7 runs (142 atoms): 1,471 to 2,014 s each on 16 vCPUs (AMD EPYC)."]}